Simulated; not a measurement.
{"formula": "FeB2", "space_group": "P6_3/mmc", "property": "magnetic moments under pressure", "method": {"name": "r²SCAN, from cells of slightly less and more volume with the shape and atoms relaxed, at 0 K", "program": "dft", "known_error": "In our tests of r²SCAN on three strongly magnetic metals, the net moment's fall with pressure was within 12% of the measured one in two of them, but three times too small in YFe₂, and in 29 crystals whose d ln m/d ln V was 1 or more, another meta-GGA found no magnetic order in half, and typically differed by a factor of two in the rest."}, "notes": ["The remaining notes are on the crystal's structure and ground state.", "r²SCAN puts the magnetic metals Cr, Fe and Co too low in energy beside many of their compounds, so one that has been made can seem unstable, most of all where that element is among its competing phases.", "r²SCAN can give a metal moments that are too large, or that the real one lacks, and can choose the wrong order."], "caution": "The crystal's structure or ground state is in some doubt; see the notes after the results.", "structure": {"cell": {"a": 2.8, "c": 6.704}, "sites": [["Fe", "2c", "1/3", "2/3", 0.25], ["B", "4f", "1/3", "2/3", 0.5559]], "relaxed_in": "r²SCAN", "starting_structure": "a calculated one from the Alexandria database"}, "values": {"log_moment_slope_with_log_volume": 4.21, "hydrostatic_bulk_modulus_GPa": 258}, "ground_state": {"method": "r²SCAN", "program": "dft", "energy_above_hull_meV_per_atom": 68, "magnetic_order": "antiferromagnetic"}, "notes_on_the_results": {"notes": ["With 2% less and more volume (steps of 0.02 in ln V), and the shape and atoms relaxed, in the same magnetic order, the pressure changes by +5.43 and −4.89 GPa, which is a bulk modulus of 258 GPa. Each 1% of volume changes a by 0.38% and c by 0.24%.", "The integral of the spin density's size, which is 0.37 μB per atom, changes by −8.00% when squeezed and by +8.83% when stretched, so d ln m/d ln V is 4.21.", "The remaining notes are on the crystal's structure and ground state.", "Another structure of this formula, one from the Materials Project in space group Pnma, lies 28 meV per atom below the crystal."]}, "run_times": {"this_property": ["r²SCAN relaxation in a fixed cell, 5 runs (6 atoms, 2,592 k-points, spin-polarised): from 10 s (1 step) to 22 s (3 steps) on 16 vCPUs (AMD EPYC), summing to 77 s."]}}